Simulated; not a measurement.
{"formula": "C5H5CuN4", "space_group": "Pca2_1", "property": "electric field gradients and quadrupole couplings", "method": {"name": "r²SCAN+rVV10", "program": "dft", "known_error": "In our tests on 74 crystals, 83 quadrupole couplings of various elements lay typically 10% from the measured ones, and within 25% four times in five, though small ones can be far off."}, "notes": ["The gradients are for atoms at rest. Vzz is the tensor's principal value of largest size. A coupling is the size of eQVzz/h, for the isotope's tabulated quadrupole moment Q (Stone, IAEA, INDC(NDS)-0833, 2021). A site's number counts its element's sites in the structure's order.", "Our tests had no ²H, and no ¹⁴N in a molecule. Where water or a CH₃, NH₃ or NH₄ group turns, a measured coupling is an average, and can be far smaller.", "The remaining notes are on the crystal's structure and ground state.", "The gap in r²SCAN+rVV10 is typically 20 to 30% too narrow, by our tests."], "caution": "Some of these results are doubtful; see the notes after them.", "values": {"sites": {"Cu": {"Vzz_1e21_V_per_m2": -3.83, "asymmetry": 0.26, "Vzz_axis": "towards a neighbouring C", "isotope": "63Cu", "quadrupole_coupling_size_MHz": 20.4, "highest_NQR_line_MHz": 10.3}, "C1": {"Vzz_1e21_V_per_m2": -6.39, "asymmetry": 0.04}, "C2": {"Vzz_1e21_V_per_m2": 1.67, "asymmetry": 0.91}, "C3": {"Vzz_1e21_V_per_m2": 3.0, "asymmetry": 0.9}, "C4": {"Vzz_1e21_V_per_m2": -2.08, "asymmetry": 0.47}, "C5": {"Vzz_1e21_V_per_m2": 2.38, "asymmetry": 0.73}, "N1": {"Vzz_1e21_V_per_m2": -5.99, "asymmetry": 0.04, "isotope": "14N", "quadrupole_coupling_size_MHz": 2.96, "highest_NQR_line_MHz": 2.25}, "N2": {"Vzz_1e21_V_per_m2": -7.84, "asymmetry": 0.43, "isotope": "14N", "quadrupole_coupling_size_MHz": 3.88, "highest_NQR_line_MHz": 3.32}, "N3": {"Vzz_1e21_V_per_m2": -5.97, "asymmetry": 0.22, "isotope": "14N", "quadrupole_coupling_size_MHz": 2.95, "highest_NQR_line_MHz": 2.38}, "N4": {"Vzz_1e21_V_per_m2": -7.9, "asymmetry": 0.29, "isotope": "14N", "quadrupole_coupling_size_MHz": 3.91, "highest_NQR_line_MHz": 3.21}, "H1": {"Vzz_1e21_V_per_m2": 2.77, "asymmetry": 0.1, "isotope": "2H", "quadrupole_coupling_size_MHz": 0.191, "highest_NQR_line_MHz": 0.148}, "H2": {"Vzz_1e21_V_per_m2": 2.74, "asymmetry": 0.07, "isotope": "2H", "quadrupole_coupling_size_MHz": 0.189, "highest_NQR_line_MHz": 0.145}, "H3": {"Vzz_1e21_V_per_m2": 3.48, "asymmetry": 0.2, "isotope": "2H", "quadrupole_coupling_size_MHz": 0.24, "highest_NQR_line_MHz": 0.192}, "H4": {"Vzz_1e21_V_per_m2": 3.53, "asymmetry": 0.19, "isotope": "2H", "quadrupole_coupling_size_MHz": 0.244, "highest_NQR_line_MHz": 0.195}, "H5": {"Vzz_1e21_V_per_m2": 2.9, "asymmetry": 0.1, "isotope": "2H", "quadrupole_coupling_size_MHz": 0.2, "highest_NQR_line_MHz": 0.155}}}, "structure": {"cell": {"a": 11.292, "b": 6.812, "c": 7.896}, "sites": [["Cu", "4a", 0.0115, 0.2145, 0], ["C", "4a", -0.0002, 0.9804, 0.3361], ["C", "4a", 0.1308, 0.4155, 0.5503], ["C", "4a", 0.166, 0.5608, 0.9319], ["C", "4a", 0.2307, 0.6675, 0.4233], ["C", "4a", 0.2361, 0.3033, 0.556], ["N", "4a", 0.0034, 0.0989, 0.2284], ["N", "4a", 0.1281, 0.5946, 0.4855], ["N", "4a", 0.1609, 0.3795, 0.9986], ["N", "4a", 0.2358, 0.1198, 0.6168], ["H", "4a", 0.0498, 0.3554, 0.6032], ["H", "4a", 0.0843, 0.622, 0.883], ["H", "4a", 0.1605, 0.0613, 0.6644], ["H", "4a", 0.1855, 0.054, 0.139], ["H", "4a", 0.2285, 0.814, 0.3707]], "relaxed_in": "r²SCAN+rVV10", "starting_structure": "a measured one from the Crystallography Open Database"}, "ground_state": {"method": "r²SCAN+rVV10", "program": "dft", "energy_above_hull_meV_per_atom": 196, "magnetic_order": "none"}, "notes_on_the_results": {"notes": ["By Löwdin's projections, Cu's d orbitals hold 9.63 electrons, and dxy + dx²−y² − (dxz + dyz)/2 − dz² is +0.06, with z along the axis of Vzz. These counts move charge from anions to cations, so they compare only between sites with like neighbours, and to about 0.03 electron. A positive imbalance makes Vzz more positive, but uneven p orbitals, which aren't counted, often outweigh it.", "Where the asymmetry is near 1, Vzz's sign and axis say little.", "The remaining notes are on the crystal's structure and ground state.", "Its volume ends 7% smaller than in the measured structure from which it began."]}, "run_times": {"this_property": ["r²SCAN+rVV10 single point with electric field gradients (60 atoms, 72 k-points): 38 s on 16 vCPUs (AMD EPYC).", "r²SCAN+rVV10 single point (60 atoms, 72 k-points): 49 s on 16 vCPUs (AMD EPYC).", "Together these used 23 vCPU-minutes."]}}